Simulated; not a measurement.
{"title": "Solution and diffusion of N in amorphous Ta₅₀Si₂₀N₃₀", "host": "amorphous Ta₅₀Si₂₀N₃₀", "guest": "N", "method": "Plane-wave PAW DFT in VASP 6.6.1, as means over periodic cells of 100 to 120 atoms that learned potentials quenched. The learned potential PET-MAD-S 1.6 mapped the guest's sites and hops. r²SCAN chose among them, and relaxed the lowest site and the highest saddle. PBEsol and RPBE are single points on those structures, scaled to their own volumes of the host, and may themselves prefer others. The searches, relaxations and vibrations used 400 eV, the k-point (¼, ¼, ¼), Gaussian smearing of 0.15 eV and, for most elements, cheaper PAW files. The final single points used 500 eV, a shifted 2×2×2 mesh and smearing of 0.1 eV, extrapolated to none, with the files N_GW_new, Si, Ta_pv. Atoms were moved without spin. r²SCAN's final run was repeated from starting moments for the glass alone, and for another structure if that or a rough test of its own gained over 0.01 eV. The lower counts, and the other methods have no spin. r²SCAN favours moments, so a few μB in a cell needn't mean that the real glass is magnetic. The potential's own forces on the glass alone were subtracted from it, and we added weak springs against the glass's rearrangements, which it puts too low. Sites and tops were ranked by DFT's single points, less the potential's estimate of their further relaxation, and it also chose the steps of DFT's relaxations. The highest saddle was converged on DFT's forces, has a negative curvature along its mode, and was relaxed to both sides. The energies of the other sites and tops are r²SCAN's single points at structures that the potential relaxed, and so are too high, and can lie over the converged saddle. The chain's neighbours and jumps are all the potential's, and its sample of places is spread evenly over the potential's ranking.", "lab_check": "This sort of case hasn't been checked against measurements. For H in metallic glasses, the same calculation mostly gave barriers that were too high, by 30 to 80%, and too low a D.", "known_errors": "Six cells with H, O or F were repeated in r²SCAN in four ways: on a 3×3×3 mesh, at 600 eV with more exact PAW files, relaxed on the final settings, and in a second program (our DFT code). The activation energy of diffusion moved by at most 0.08 eV or 6%, and the solution energy by at most 0.03 eV or 14% for H, and 0.11 eV or 3% for O and F. The search can err by more. A harder map, from another seed, changed neither energy in three cells with H. In six with O or F it left the solution energy alone, and changed the activation energy by −7 to +3%, or once by −13% through a fall of the glass's own. In three with Cl it moved the solution energy by −0.9 to +0.2 eV (up to 70%), and the activation energy by −8 to +39%. Relaxing four more sites in DFT gave a lower total energy in 2 of 12 cells with O or F, by 8 and 24% of the activation energy, perhaps through falls of the glass's own. No other guest had these tests. They came before a further search, with the guest in each host atom's place, which a cell names if it had it. Between the cells of one glass, the activation energy of diffusion has a standard deviation of about 15%. The solution energy's is 0.06 eV for H in alloys and 0.2 eV in nitrides and carbides (of a typical 0.4 eV), 0.2 to 0.3 eV for N, O and F (about 10%), 0.3 to 0.4 eV for B, C and Cl (35 to 50%), and 0.2, 0.45 and 0.7 eV for He, S and Ar (about 20%). Br's is 0.7 eV, as large as its typical value. A smaller difference between two hosts may be chance.", "the_host": {"cells": "3 periodic cells with no surface, chosen from four or five for a low energy and no strong Bragg peak, though so small a cell can be partly ordered or demixed. Learned potentials quenched them from the melt (NEP89, under 1 GPa, at about 9, 30 and 100 K/ps), with springs to keep hot anions from pairing. The learned PET-MAD-S 1.6 annealed each briefly and kept whichever of 750 or more local disturbances, swaps of unlike atoms among them, lowered it, and r²SCAN relaxed it to about zero stress, in our DFT code, which also gave its density and modulus. Such a glass can still settle further, and a deposited film can be more porous, less pure or crystalline.", "atoms_in_a_cell": {"N": 33, "Si": 22, "Ta": 55}, "density_g_cm3": 12.28, "rough_bulk_modulus_GPa": 220.0, "N_within_2.2_Å_of_a_Si_by_cell": [0.1, 0.2, 0.1], "caveat": "So fast a quench may leave Si with fewer N than a real film has."}, "definitions": "The guest is one added, neutral atom in a cell of fixed size. No atom is taken out, so a slow reaction with the film could end lower. Its solution energy is that of the lowest site found, over the glass and one atom's share of N₂ gas, in the same method. The activation energy of permeation is that of the highest saddle on the lowest chain of hops found that repeats without end, in whichever direction is easiest, from the same zero, and can be negative. That of diffusion is the difference of the two. Both are for a dilute guest that has found the lowest site, with no pores, surfaces or other guests, and none of the three includes vibrations. A chain restores the glass once in each period, so any easier way that leaves it changed, as by trading places with its atoms, is missed. Sites at which the potential shows that the glass has had a fall of its own aren't used. Where DFT still finds that the glass's moves at the site or the saddle lower it without the guest, that energy counts from the lower glass. The guest's own damage can hide such a fall, and none is taken out of the total energies of the chain and the other places. Vibrations are the guest's own, harmonic, with the host held, and at the saddle the two highest count. All three can be real there, since the unstable mode also moves the host. A zero-point term is to be added to its energy. D can be off by several orders of magnitude, and by most when cold. It's the chain's mean squared jump times the quantum harmonic rate from the lowest site over the highest saddle, with no tunnelling, no other sites filled and no other saddles. Its mean over the cells is geometric. A partial volume comes from the rise in pressure and the host's rough bulk modulus, and so does the estimated change at a relaxed volume, which isn't included in any value. Neighbours are at most 15% farther than the nearest atom, or 28% once each distance is divided by the sum of the two covalent radii. atoms_near gives the x, y and z from the guest, in Å, of the atoms within 3.4 Å. Charges are Bader's.", "means_over_the_cells": {"solution_energy_eV": {"r²SCAN": -1.46, "PBEsol": -1.56, "RPBE": -0.9}, "activation_energy_of_permeation_eV": {"r²SCAN": 0.81, "PBEsol": 0.63, "RPBE": 1.17}, "activation_energy_of_diffusion_eV": {"r²SCAN": 2.27, "PBEsol": 2.19, "RPBE": 2.07}, "zero-point_terms_eV": {"r²SCAN": {"solution_energy": 0.03, "activation_energy_of_permeation": 0.0, "activation_energy_of_diffusion": -0.03}}, "log10_of_D_in_m²_per_s": {"25 °C": {"r²SCAN": -44.7, "PBEsol": -43.3, "RPBE": -41.4, "spread": 3.3}, "100 °C": {"r²SCAN": -37.1, "PBEsol": -35.9, "RPBE": -34.4, "spread": 2.7}, "400 °C": {"r²SCAN": -23.4, "PBEsol": -22.8, "RPBE": -21.9, "spread": 1.5}}, "log10_of_the_ideal_gas's_pressure_in_bar_that_half_fills_the_lowest_site": {"25 °C": {"r²SCAN": -40.2, "PBEsol": -43.5, "RPBE": -21.4, "spread": 22.1}, "100 °C": {"r²SCAN": -30.2, "PBEsol": -32.9, "RPBE": -15.3, "spread": 17.6}, "400 °C": {"r²SCAN": -12.7, "PBEsol": -14.2, "RPBE": -4.4, "spread": 9.8}}}, "methods_agree_on_the_sign_of": {"solution_energy": true, "activation_energy_of_permeation": true}, "methods'_spread_as_a_%_of_the_activation_energy_of_diffusion": 9, "by_cell": {"cell 1": {"search": "On the potential, 220 starts, 100 shakes of the lower sites and 742 rough paths gave sites at 169 places over 1 Å apart, and 66 saddles. No saddles were found to join 12 of the paths that were refined, which count by their highest points.", "solution_energy_eV": {"r²SCAN": -1.55, "PBEsol": -1.81, "RPBE": -1.06}, "activation_energy_of_permeation_eV": {"r²SCAN": 0.92, "PBEsol": 0.73, "RPBE": 1.23}, "activation_energy_of_diffusion_eV": {"r²SCAN": 2.47, "PBEsol": 2.54, "RPBE": 2.29}, "r²SCAN": {"lowest_site": {"neighbours_Å": "Ta 2.08, Ta 2.09, Ta 2.12, Ta 2.14, Ta 2.15", "charge_e": -1.67, "cell's_moment_μB": {"with_the_guest": 0.0, "glass_alone": 0.0}, "wavenumbers_per_cm": "480, 587, 642", "partial_volume_Å³": 5.1, "estimated_change_at_a_relaxed_volume_eV": -0.03, "host's_largest_move_Å": "Ta 0.28", "without_the_guest": "the glass relaxes back", "atoms_near": "Ta 0.74 -0.77 1.79; Ta -1.84 -0.98 0.17; Ta 0.25 -0.97 -1.87; Ta -0.84 1.87 -0.61; Ta 1.85 1.03 -0.38; N -0.98 -2.43 -1.08; N -2.68 0.82 -0.45; Si 2.22 -1.82 -0.28; Si -1.67 0.41 2.59; Ta 0.13 2.40 2.18"}, "highest_saddle": {"neighbours_Å": "Si 1.69, Ta 1.98, Ta 2.05", "charge_e": -1.8, "cell's_moment_μB": {"with_the_guest": 0.0, "glass_alone": 0.0}, "wavenumbers_per_cm": "81i, 457, 841", "partial_volume_Å³": 9.3, "estimated_change_at_a_relaxed_volume_eV": -0.08, "host's_largest_move_Å": "Si 0.59", "without_the_guest": "the glass relaxes back", "atoms_near": "Si 0.58 -0.20 1.57; Ta 0.29 0.95 -1.71; Ta -1.00 -1.74 -0.40; Si 1.58 -1.93 -0.57; Si -1.20 2.39 -0.16; Ta 3.04 0.48 0.07; Si -1.95 1.46 1.94; Si -1.62 -0.43 -2.70; N 2.10 2.03 -1.24; Si -2.93 -0.72 1.50"}, "total_energies_over_the_lowest_site's_on_the_searches'_settings_eV": {"an_even_sample_of_the_places": [["1 Si, 3 Ta", 0.71], ["5 Ta", 1.4], ["1 Si, 4 Ta", 1.55], ["2 Si, 3 Ta", 1.6], ["2 Si, 2 Ta", 2.05], ["1 Si, 4 Ta", 2.41], ["1 N, 3 Ta", 3.32], ["1 N, 4 Ta", 3.7], ["1 N, 3 Ta", 4.46], ["1 N, 3 Ta", 4.85]], "one_period_of_the_chain": [{"from": "2 Si, 2 Ta", "site_eV": 1.75, "jump_Å": 0.8, "through": "1 Si, 3 Ta", "converged_saddle_eV": 2.38}, {"from": "1 Si, 3 Ta", "site_eV": 2.62, "jump_Å": 1.3, "saddle": "none in DFT"}, {"from": "2 Si, 3 Ta", "site_eV": 1.66, "jump_Å": 1.5, "through": "1 Si, 2 Ta", "top_eV": 1.89}, {"from": "1 Si, 3 Ta", "site_eV": 1.42, "jump_Å": 1.6, "through": "1 Si, 3 Ta", "top_eV": 2.45}, {"from": "4 Ta", "site_eV": 1.47, "jump_Å": 3.1, "through": "3 Ta", "top_eV": 2.5}, {"from": "1 Si, 3 Ta", "site_eV": 1.03, "jump_Å": 0.4, "through": "1 Si, 3 Ta", "top_eV": 0.95}, {"from": "1 Si, 3 Ta", "site_eV": 0.71, "jump_Å": 2.3, "through": "1 Si, 3 Ta", "top_eV": 2.33}, {"from": "1 Si, 3 Ta", "site_eV": 1.31, "jump_Å": 2.2, "through": "1 Si, 4 Ta", "rough_path's_top_eV": 1.34}, {"from": "5 Ta", "site_eV": 0.72, "jump_Å": 3.0, "through": "1 Si, 2 Ta", "rough_path's_top_eV": 2.13}, {"from": "2 Si, 2 Ta", "site_eV": 0.94, "jump_Å": 1.7, "through": "2 Si, 2 Ta", "top_eV": 2.12}, {"from": "2 Si, 2 Ta", "site_eV": 0.86, "jump_Å": 1.4, "saddle": "none on the potential"}, {"from": "2 Si, 2 Ta", "site_eV": 2.32, "jump_Å": 1.3, "through": "2 Si, 3 Ta", "converged_saddle_eV": 2.29}]}}}, "cell 2": {"search": "On the potential, 220 starts, 100 shakes of the lower sites and 831 rough paths gave sites at 169 places over 1 Å apart, and 78 saddles. No saddles were found to join 8 of the paths that were refined, which count by their highest points. Of its 268 minima, 6 weren't used, as the glass there had made a move that, on the potential, also lowers it without the guest.", "solution_energy_eV": {"r²SCAN": -1.7, "PBEsol": -1.77, "RPBE": -1.06}, "activation_energy_of_permeation_eV": {"PBEsol": 0.78, "RPBE": 1.24}, "activation_energy_of_diffusion_eV": {"r²SCAN": 2.58, "PBEsol": 2.55, "RPBE": 2.29}, "r²SCAN": {"lowest_site": {"neighbours_Å": "Ta 1.95, Ta 2.08, Ta 2.16, Ta 2.17", "charge_e": -1.57, "cell's_moment_μB": {"with_the_guest": 0.0, "glass_alone": 0.0}, "wavenumbers_per_cm": "311, 536, 732", "partial_volume_Å³": 2.1, "estimated_change_at_a_relaxed_volume_eV": -0.01, "host's_largest_move_Å": "Ta 1.21", "without_the_guest": "the glass relaxes to another state, at -0.24 eV on the searches' settings", "atoms_near": "Ta -1.02 1.59 -0.47; Ta 1.27 -0.86 1.40; Ta 1.68 0.65 -1.19; Ta -1.66 -1.21 0.72; N -2.34 0.97 0.96; N 2.38 -1.22 -0.47; N -0.27 2.80 0.94; Si -0.37 -2.80 -0.90; N 0.50 2.32 -2.00; Si 0.21 -0.38 -3.22"}, "highest_saddle": {"neighbours_Å": "Si 1.70, Si 1.78, Ta 2.11, Ta 2.19", "charge_e": -2.12, "cell's_moment_μB": {"with_the_guest": 0.0, "glass_alone": 0.0}, "wavenumbers_per_cm": "190, 549, 873", "partial_volume_Å³": 9.9, "estimated_change_at_a_relaxed_volume_eV": -0.09, "host's_largest_move_Å": "Si 0.39", "without_the_guest": "the glass relaxes back", "atoms_near": "Si -1.17 0.01 1.23; Si 0.47 -1.06 -1.35; Ta -0.21 1.69 -1.25; Ta 1.58 -1.14 0.98; N -0.16 -1.03 2.21; Si -0.83 2.32 1.50; N -2.66 -0.80 0.93; Ta -2.61 -0.57 -1.30; Ta 2.22 1.95 0.98; Ta 2.56 0.42 -1.73"}, "total_energies_over_the_lowest_site's_on_the_searches'_settings_eV": {"an_even_sample_of_the_places": [["1 Si, 5 Ta", 2.37], ["1 Si, 3 Ta", 1.6], ["2 Si, 4 Ta", 2.4], ["1 Si, 3 Ta", 2.35], ["2 Si, 3 Ta", 2.41], ["1 Si, 3 Ta", 2.71], ["2 Si, 2 Ta", 2.98], ["1 N, 4 Ta", 4.48], ["1 N, 3 Ta", 4.64], ["2 N, 4 Ta", 5.3]], "one_period_of_the_chain": [{"from": "2 Si, 4 Ta", "site_eV": 1.31, "jump_Å": 2.2, "through": "2 Si, 2 Ta", "converged_saddle_eV": 2.86}, {"from": "2 Si, 2 Ta", "site_eV": 1.8, "jump_Å": 0.9, "through": "1 Si, 3 Ta", "top_eV": 2.09}, {"from": "1 Si, 3 Ta", "site_eV": 2.13, "jump_Å": 0.3, "through": "1 Si, 3 Ta", "top_eV": 2.35}, {"from": "1 Si, 3 Ta", "site_eV": 2.32, "jump_Å": 0.8, "through": "1 Si, 3 Ta", "top_eV": 2.19}, {"from": "2 Si, 3 Ta", "site_eV": 1.83, "jump_Å": 0.5, "through": "2 Si, 2 Ta", "top_eV": 1.79}, {"from": "2 Si, 2 Ta", "site_eV": 1.45, "jump_Å": 1.5, "through": "2 Si, 3 Ta", "top_eV": 2.43}, {"from": "1 Si, 3 Ta", "site_eV": 1.55, "jump_Å": 0.9, "through": "1 Si, 4 Ta", "top_eV": 1.75}, {"from": "1 Si, 4 Ta", "site_eV": 1.39, "jump_Å": 1.8, "through": "1 Si, 3 Ta", "top_eV": 2.98}, {"from": "1 Si, 5 Ta", "site_eV": 1.41, "jump_Å": 0.2, "through": "1 Si, 5 Ta", "top_eV": 1.54}, {"from": "1 Si, 5 Ta", "site_eV": 1.65, "jump_Å": 1.0, "through": "1 Si, 3 Ta", "top_eV": 2.49}, {"from": "1 Si, 3 Ta", "site_eV": 2.48, "jump_Å": 0.9, "through": "1 Si, 3 Ta", "top_eV": 2.61}, {"from": "1 Si, 4 Ta", "site_eV": 2.09, "jump_Å": 0.1, "through": "1 Si, 4 Ta", "top_eV": 2.02}, {"from": "1 Si, 4 Ta", "site_eV": 2.03, "jump_Å": 0.6, "through": "2 Si, 4 Ta", "top_eV": 2.17}, {"from": "1 Si, 4 Ta", "site_eV": 2.16, "jump_Å": 0.8, "through": "1 Si, 3 Ta", "top_eV": 2.29}, {"from": "1 Si, 3 Ta", "site_eV": 2.21, "jump_Å": 1.7, "through": "2 Si, 2 Ta", "top_eV": 2.86}, {"from": "2 Si, 3 Ta", "site_eV": 2.5, "jump_Å": 2.5, "through": "1 Si, 4 Ta", "top_eV": 2.86}, {"from": "4 Ta", "site_eV": 0.71, "jump_Å": 0.1, "through": "4 Ta", "top_eV": 0.86}, {"from": "4 Ta", "site_eV": 0.49, "jump_Å": 1.7, "through": "4 Ta", "top_eV": 2.42}, {"from": "1 Si, 4 Ta", "site_eV": 2.43, "jump_Å": 1.3, "through": "1 Si, 2 Ta", "top_eV": 2.91}, {"from": "2 Si, 2 Ta", "site_eV": 1.94, "jump_Å": 2.1, "through": "2 Si, 2 Ta", "converged_saddle_eV": 2.76}, {"from": "2 Si, 3 Ta", "site_eV": 2.13, "jump_Å": 1.5, "through": "2 Si, 2 Ta", "top_eV": 2.67}, {"from": "1 Si, 4 Ta", "site_eV": 1.22, "jump_Å": 0.3, "through": "2 Si, 4 Ta", "top_eV": 1.23}, {"from": "1 Si, 4 Ta", "site_eV": 1.04, "jump_Å": 2.0, "through": "3 Ta", "top_eV": 2.3}, {"from": "4 Ta", "site_eV": 1.86, "jump_Å": 0.7, "through": "4 Ta", "rough_path's_top_eV": 1.93}, {"from": "5 Ta", "site_eV": 1.66, "jump_Å": 0.4, "through": "4 Ta", "rough_path's_top_eV": 1.72}, {"from": "4 Ta", "site_eV": 1.74, "jump_Å": 1.9, "through": "1 Si, 3 Ta", "top_eV": 2.82}, {"from": "1 Si, 5 Ta", "site_eV": 2.02, "jump_Å": 2.2, "through": "1 Si, 3 Ta", "top_eV": 2.95}, {"from": "2 Si, 4 Ta", "site_eV": 2.31, "jump_Å": 1.5, "through": "2 Si, 3 Ta", "rough_path's_top_eV": 2.35}, {"from": "2 Si, 3 Ta", "site_eV": 1.76, "jump_Å": 2.1, "through": "1 Si, 2 Ta", "rough_path's_top_eV": 2.95}, {"from": "1 Si, 3 Ta", "site_eV": 2.16, "jump_Å": 1.9, "through": "3 Ta", "top_eV": 2.93}, {"from": "5 Ta", "site_eV": 1.55, "jump_Å": 1.5, "through": "3 Ta", "top_eV": 2.71}, {"from": "1 Si, 3 Ta", "site_eV": 2.56, "jump_Å": 1.7, "through": "2 Si, 2 Ta", "top_eV": 2.99}, {"from": "2 Si, 3 Ta", "site_eV": 2.09, "jump_Å": 1.7, "through": "2 Si, 2 Ta", "top_eV": 2.75}, {"from": "1 Si, 4 Ta", "site_eV": 1.85, "jump_Å": 1.7, "through": "3 Ta", "top_eV": 2.56}, {"from": "1 Si, 3 Ta", "site_eV": 1.71, "jump_Å": 2.1, "through": "3 Ta", "top_eV": 3.05}]}}}, "cell 3": {"search": "On the potential, 220 starts, 100 shakes of the lower sites and 566 rough paths gave sites at 164 places over 1 Å apart, and 60 saddles. No saddles were found to join 12 of the paths that were refined, which count by their highest points.", "solution_energy_eV": {"r²SCAN": -1.13, "PBEsol": -1.1, "RPBE": -0.6}, "activation_energy_of_permeation_eV": {"r²SCAN": 0.63, "PBEsol": 0.37, "RPBE": 1.04}, "activation_energy_of_diffusion_eV": {"r²SCAN": 1.76, "PBEsol": 1.47, "RPBE": 1.64}, "r²SCAN": {"lowest_site": {"neighbours_Å": "Si 1.72, Ta 2.03, Ta 2.15, Ta 2.16", "charge_e": -1.9, "cell's_moment_μB": {"with_the_guest": 0.0, "glass_alone": 0.0}, "wavenumbers_per_cm": "373, 584, 822", "partial_volume_Å³": 8.5, "estimated_change_at_a_relaxed_volume_eV": -0.07, "host's_largest_move_Å": "Si 0.55", "without_the_guest": "the glass relaxes back", "atoms_near": "Si -0.15 1.05 -1.35; Ta 1.08 -1.72 -0.04; Ta -1.63 1.14 0.81; Ta 1.14 0.75 1.67; N 0.95 -1.32 1.99; N -2.57 -0.27 -1.09; Ta -1.43 -2.10 -1.75; N -2.56 -0.58 1.68; N 0.76 -2.08 -2.22; Si 0.01 3.07 1.33; Ta -1.01 -0.75 3.12; Ta 0.77 -0.21 -3.30"}, "highest_saddle": {"neighbours_Å": "Si 1.76, Ta 2.04, Ta 2.13", "charge_e": -1.93, "cell's_moment_μB": {"with_the_guest": 0.0, "glass_alone": 0.0}, "wavenumbers_per_cm": "290, 391, 690", "partial_volume_Å³": 4.7, "estimated_change_at_a_relaxed_volume_eV": -0.03, "host's_largest_move_Å": "Si 0.75", "without_the_guest": "the glass relaxes back", "atoms_near": "Si 1.66 0.07 -0.59; Ta -0.81 0.89 1.64; Si -0.53 1.78 -0.87; Ta -1.53 -1.48 0.14; Si -1.10 0.04 -2.42; Si 1.17 -1.66 1.85; N 0.00 2.71 0.61; Ta 0.57 -2.03 -1.91; Ta -3.11 0.95 -0.86; Ta 1.21 1.49 -2.78"}, "total_energies_over_the_lowest_site's_on_the_searches'_settings_eV": {"an_even_sample_of_the_places": [["1 Si, 4 Ta", 0.47], ["2 Si, 2 Ta", 0.82], ["1 Si, 3 Ta", 0.96], ["2 Si, 3 Ta", 1.6], ["1 Si, 4 Ta", 1.54], ["1 Si, 3 Ta", 1.89], ["1 N, 4 Ta", 2.95], ["1 N, 1 Si, 3 Ta", 3.57], ["1 N, 4 Ta", 3.77], ["1 N, 3 Ta", 4.14]], "one_period_of_the_chain": [{"from": "2 Si, 2 Ta", "site_eV": 1.86, "jump_Å": 0.8, "through": "2 Si, 2 Ta", "converged_saddle_eV": 1.85}, {"from": "2 Si, 3 Ta", "site_eV": 1.33, "jump_Å": 1.9, "through": "2 Si, 3 Ta", "top_eV": 1.71}, {"from": "1 Si, 4 Ta", "site_eV": 0.67, "jump_Å": 2.2, "through": "1 Si, 4 Ta", "top_eV": 1.45}, {"from": "2 Si, 2 Ta", "site_eV": 0.82, "jump_Å": 2.5, "through": "3 Ta", "top_eV": 1.79}, {"from": "1 Si, 3 Ta", "site_eV": 0.18, "jump_Å": 2.8, "through": "1 Si, 2 Ta", "rough_path's_top_eV": 1.37}, {"from": "2 Si, 2 Ta", "site_eV": 1.42, "jump_Å": 1.1, "through": "2 Si, 1 Ta", "top_eV": 1.48}, {"from": "2 Si, 2 Ta", "site_eV": 1.17, "jump_Å": 1.2, "through": "2 Si, 3 Ta", "top_eV": 1.48}, {"from": "2 Si, 2 Ta", "site_eV": 1.43, "jump_Å": 0.4, "through": "2 Si, 3 Ta", "top_eV": 1.56}, {"from": "2 Si, 3 Ta", "site_eV": 1.63, "jump_Å": 1.1, "through": "1 Si, 3 Ta", "top_eV": 1.58}, {"from": "1 Si, 4 Ta", "site_eV": 0.29, "jump_Å": 1.9, "through": "2 Si, 5 Ta", "converged_saddle_eV": 1.8}, {"from": "2 Si, 4 Ta", "site_eV": 1.23, "jump_Å": 1.7, "through": "1 Si, 3 Ta", "top_eV": 2.04}, {"from": "1 Si, 3 Ta", "site_eV": 1.25, "jump_Å": 1.3, "through": "1 Si, 3 Ta", "top_eV": 1.74}, {"from": "1 Si, 4 Ta", "site_eV": 1.4, "jump_Å": 1.5, "through": "3 Ta", "top_eV": 1.9}, {"from": "4 Ta", "site_eV": 1.07, "jump_Å": 2.9, "through": "4 Ta", "rough_path's_top_eV": 1.6}, {"from": "4 Ta", "site_eV": 1.48, "jump_Å": 0.8, "through": "4 Ta", "top_eV": 1.49}, {"from": "5 Ta", "site_eV": 0.66, "jump_Å": 2.1, "through": "4 Ta", "top_eV": 2.06}, {"from": "1 Si, 4 Ta", "site_eV": 1.52, "jump_Å": 1.4, "through": "1 Si, 3 Ta", "top_eV": 2.03}, {"from": "2 Si, 3 Ta", "site_eV": 1.64, "jump_Å": 0.6, "through": "1 Si, 3 Ta", "top_eV": 1.83}, {"from": "2 Si, 3 Ta", "site_eV": 1.78, "jump_Å": 0.6, "through": "2 Si, 2 Ta", "top_eV": 1.95}]}}}}, "doubts": ["The chain is one on which the added N atom itself travels. Trading places with the host's own N wasn't searched, and may be easier.", "Some of these results are doubtful; see the notes after them."], "notes_on_the_results": {"doubts": ["In cell 2, some or all of the glass's moves at the lowest site lead, without the guest, to a state 0.37 eV lower in r²SCAN. That energy counts from the lower glass, and the values that rest on it are unsure by as much."]}, "run_times": ["r²SCAN relaxation of the glass alone, in VASP, 3 runs (110 atoms): 394 to 551 s each on 16 vCPUs (AMD EPYC, Intel Xeon).", "a map of the guest's sites and hops on the learned potential PET-MAD-S 1.6, 3 runs (111 atoms): 4,128 to 7,358 s each on 32 vCPUs (AMD EPYC, Intel Xeon).", "r²SCAN single points, relaxations and vibrations at the guest's sites, in VASP, 3 runs (111 atoms): 1,783 to 2,051 s each on 32 vCPUs (AMD EPYC, Intel Xeon).", "final r²SCAN single point without spin, in VASP, 10 runs (110 to 111 atoms): 786 to 1,194 s each on 32 vCPUs (AMD EPYC, Intel Xeon).", "final r²SCAN single point with spin, in VASP, 3 runs (110 atoms): 1,264 to 1,967 s each on 32 vCPUs (AMD EPYC, Intel Xeon).", "r²SCAN single points with and without spin, in VASP, 7 runs (110 to 111 atoms): 433 to 644 s each on 16 vCPUs (AMD EPYC, Intel Xeon).", "final PBEsol single point without spin, in VASP, 10 runs (110 to 111 atoms): 312 to 450 s each on 32 vCPUs (AMD EPYC, Intel Xeon).", "final RPBE single point without spin, in VASP, 10 runs (110 to 111 atoms): 323 to 647 s each on 32 vCPUs (AMD EPYC, Intel Xeon).", "r²SCAN relaxation of the glass with its guest taken out, in VASP, 10 runs (110 atoms): 574 to 1,328 s each on 16 vCPUs (AMD EPYC, Intel Xeon).", "r²SCAN single points, saddles and vibrations along the guest's chains of hops, in VASP, 3 runs (111 atoms): 6,681 to 13,054 s each on 32 vCPUs (AMD EPYC, Intel Xeon).", "r²SCAN single points of the guest's gas or crystal, in VASP (2 atoms): 238 s on 16 vCPUs (Intel Xeon).", "PBEsol single points of the guest's gas or crystal, in VASP (2 atoms): 214 s on 16 vCPUs (AMD EPYC).", "RPBE single points of the guest's gas or crystal, in VASP (2 atoms): 328 s on 16 vCPUs (AMD EPYC)."]}